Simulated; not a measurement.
{"formula": "LaNbO4", "space_group": "I4_1/a", "property": "electric field gradients and quadrupole couplings", "method": {"name": "r²SCAN", "program": "dft", "known_error": "In our tests on 74 crystals, 83 quadrupole couplings of various elements lay typically 10% from the measured ones, and within 25% four times in five, though small ones can be far off."}, "notes": ["The gradients are for atoms at rest. Vzz is the tensor's principal value of largest size. A coupling is the size of eQVzz/h, for the isotope's tabulated quadrupole moment Q (Stone, IAEA, INDC(NDS)-0833, 2021).", "The remaining notes are on the crystal's structure and ground state.", "In a wide-gap oxide of Ti, V, Nb, Ta, Mo or W, the gap in r²SCAN is typically 0 to 15% below the measured edge of absorption, by our tests."], "values": {"sites": {"La": {"Vzz_1e21_V_per_m2": -5.37, "asymmetry": 0.0, "isotope": "139La", "quadrupole_coupling_size_MHz": 26.8, "highest_NQR_line_MHz": 5.73}, "Nb": {"Vzz_1e21_V_per_m2": 6.9, "asymmetry": 0.0, "Vzz_axis": "along c", "isotope": "93Nb", "quadrupole_coupling_size_MHz": 53.4, "highest_NQR_line_MHz": 8.9}, "O": {"Vzz_1e21_V_per_m2": 1.43, "asymmetry": 0.3, "isotope": "17O", "quadrupole_coupling_size_MHz": 0.885, "highest_NQR_line_MHz": 0.261}}}, "measured": ["Measured on LaNbO4 (C2/c): field gradient asymmetry 0.44 (for La, by nuclear magnetic resonance, on a powder).", "Measured on LaNbO4 (C2/c): quadrupole coupling 36 MHz (for La, for ¹³⁹La, by nuclear magnetic resonance, on a powder)."], "structure": {"origin_choice": 2, "cell": {"a": 5.406, "c": 11.625}, "sites": [["La", "4a", 0, 0.25, 0.125], ["Nb", "4b", 0, 0.25, 0.625], ["O", "16f", 0.1609, 0.0067, 0.7109]], "relaxed_in": "r²SCAN", "starting_structure": "a calculated one from the Materials Project"}, "ground_state": {"method": "r²SCAN", "program": "dft", "energy_above_hull_meV_per_atom": 0, "magnetic_order": "none"}, "notes_on_the_results": {"notes": ["By Löwdin's projections, Nb's d orbitals hold 3.12 electrons, and dxy + dx²−y² − (dxz + dyz)/2 − dz² is +0.06, with z along the axis of Vzz. These counts move charge from anions to cations, so they compare only between sites with like neighbours, and to about 0.03 electron. A positive imbalance makes Vzz more positive, but uneven p orbitals, which aren't counted, often outweigh it."]}, "run_times": {"this_property": ["r²SCAN single point with electric field gradients (12 atoms, 245 k-points): 11 s on 4 vCPUs (Intel Xeon).", "r²SCAN single point (12 atoms, 245 k-points): 21 s on 4 vCPUs (AMD EPYC).", "Together these used 2.1 vCPU-minutes."]}}